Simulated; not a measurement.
{"formula": "CeCuS2", "space_group": "P2_1/c", "property": "infrared spectrum", "method": {"name": "r²SCAN, from the harmonic vibrations at Γ and the Born charges, with those charges from Berry phases, and with the electronic permittivity in PBEsol+U (U = 4 eV on Ce)", "program": "dft", "known_error": "In our tests of r²SCAN on 200 measured infrared and Raman lines of 41 crystals, half of the frequencies were within 1.6% and nine in ten within 7%, soft ones worst, but no intensity was compared with a measurement; none of those tests was on a magnet."}, "notes": ["By symmetry, the optical modes are 12Ag + 12Bg, seen in Raman spectra alone; and 11Au + 10Bu, seen in infrared spectra alone.", "Only a few kinds of bond are examined in naming a mode's motion, so it may also stretch others.", "The lines are at their harmonic, transverse frequencies. Stability away from Γ wasn't calculated. Intensities are areas, averaged over directions and for a mole of the formula as it's written. A relative one has the largest as 100, and is null where symmetry forbids the line. Brackets give the direction of the field that is absorbed. Only the main shares of the kinetic energy are given.", "The remaining notes are on the crystal's structure and ground state.", "A real form can lie above another if it is made at high pressure or temperature. DFT can also misrank two forms, as r²SCAN puts rutile above anatase, and hcp Co above bcc.", "r²SCAN leaves the 4f electron of trivalent Ce at the Fermi level, which can make an insulator a metal. A partly filled 4f shell has several states in r²SCAN, and a calculation can end in one that is up to 0.1 eV per atom above the lowest.", "Beside the open 4f shell of trivalent Ce, Eu or Yb, the gap in r²SCAN usually opens at the 4f levels, and was 4 to 8 times too narrow in our tests on five oxides.", "r²SCAN can choose the wrong magnetic order, or give one to a crystal that really has none."], "caution": "Some of these results are doubtful; see the notes after them.", "values": {"infrared_active_lines": 21, "strongest_line_cm-1": 188, "its_intensity_km_per_mol": 463, "total_intensity_km_per_mol": 1769, "highest_polar_longitudinal_frequency_cm-1": 307, "lines": [{"frequency_cm-1": 51, "symmetry": "Ag", "relative_intensity": null, "raman_active": true, "kinetic_energy": "Cu 92%"}, {"frequency_cm-1": 70, "symmetry": "Bg", "relative_intensity": null, "raman_active": true, "kinetic_energy": "Cu 84%"}, {"frequency_cm-1": 70, "symmetry": "Au (∥ b)", "relative_intensity": 0, "raman_active": false, "kinetic_energy": "Cu 74%, Ce 22%"}, {"frequency_cm-1": 74, "symmetry": "Bu (⊥ b)", "relative_intensity": 1, "raman_active": false, "kinetic_energy": "Cu 90%"}, {"frequency_cm-1": 85, "symmetry": "Bg", "relative_intensity": null, "raman_active": true, "kinetic_energy": "Ce 73%, Cu 21%"}, {"frequency_cm-1": 88, "symmetry": "Ag", "relative_intensity": null, "raman_active": true, "kinetic_energy": "Ce 88%"}, {"frequency_cm-1": 89, "symmetry": "Au (∥ b)", "relative_intensity": 2, "raman_active": false, "kinetic_energy": "Ce 86%"}, {"frequency_cm-1": 90, "symmetry": "Bu (⊥ b)", "relative_intensity": 6, "raman_active": false, "kinetic_energy": "Cu 58%, Ce 29%"}, {"frequency_cm-1": 95, "symmetry": "Ag", "relative_intensity": null, "raman_active": true, "kinetic_energy": "Ce 64%, Cu 24%"}, {"frequency_cm-1": 99, "symmetry": "Au (∥ b)", "relative_intensity": 0, "raman_active": false, "kinetic_energy": "Ce 67%, Cu 29%"}, {"frequency_cm-1": 100, "symmetry": "Ag", "relative_intensity": null, "raman_active": true, "kinetic_energy": "Cu 47%, Ce 37%, S 16%"}, {"frequency_cm-1": 102, "symmetry": "Bg", "relative_intensity": null, "raman_active": true, "kinetic_energy": "Ce 84%"}, {"frequency_cm-1": 107, "symmetry": "Au (∥ b)", "relative_intensity": 0, "raman_active": false, "kinetic_energy": "Cu 82%"}, {"frequency_cm-1": 111, "symmetry": "Bg", "relative_intensity": null, "raman_active": true, "kinetic_energy": "Cu 68%, Ce 20%"}, {"frequency_cm-1": 117, "symmetry": "Bu (⊥ b)", "relative_intensity": 15, "raman_active": false, "kinetic_energy": "Cu 48%, Ce 41%"}, {"frequency_cm-1": 118, "symmetry": "Au (∥ b)", "relative_intensity": 8, "raman_active": false, "kinetic_energy": "Cu 51%, Ce 37%"}, {"frequency_cm-1": 123, "symmetry": "Ag", "relative_intensity": null, "raman_active": true, "kinetic_energy": "Cu 59%, Ce 28%"}, {"frequency_cm-1": 135, "symmetry": "Bg", "relative_intensity": null, "raman_active": true, "kinetic_energy": "Ce 48%, Cu 43%"}, {"frequency_cm-1": 146, "symmetry": "Ag", "relative_intensity": null, "raman_active": true, "kinetic_energy": "Ce 66%, Cu 26%"}, {"frequency_cm-1": 147, "symmetry": "Bg", "relative_intensity": null, "raman_active": true, "kinetic_energy": "Ce 48%, Cu 45%"}, {"frequency_cm-1": 163, "symmetry": "Bu (⊥ b)", "relative_intensity": 10, "raman_active": false, "kinetic_energy": "Ce 82%"}, {"frequency_cm-1": 187, "symmetry": "Bu (⊥ b)", "relative_intensity": 69, "raman_active": false, "kinetic_energy": "S 73%", "motion": "stretches Cu–S"}, {"frequency_cm-1": 188, "symmetry": "Au (∥ b)", "relative_intensity": 100, "raman_active": false, "kinetic_energy": "S 69%, Ce 17%", "motion": "stretches Cu–S"}, {"frequency_cm-1": 197, "symmetry": "Ag", "relative_intensity": null, "raman_active": true, "kinetic_energy": "S 97%"}, {"frequency_cm-1": 201, "symmetry": "Bu (⊥ b)", "relative_intensity": 7, "raman_active": false, "kinetic_energy": "S 92%"}, {"frequency_cm-1": 210, "symmetry": "Ag", "relative_intensity": null, "raman_active": true, "kinetic_energy": "S 86%", "motion": "stretches Cu–S"}, {"frequency_cm-1": 216, "symmetry": "Bu (⊥ b)", "relative_intensity": 67, "raman_active": false, "kinetic_energy": "S 84%"}, {"frequency_cm-1": 219, "symmetry": "Au (∥ b)", "relative_intensity": 15, "raman_active": false, "kinetic_energy": "S 94%"}, {"frequency_cm-1": 221, "symmetry": "Bu (⊥ b)", "relative_intensity": 38, "raman_active": false, "kinetic_energy": "S 79%", "motion": "stretches Cu–S"}, {"frequency_cm-1": 223, "symmetry": "Ag", "relative_intensity": null, "raman_active": true, "kinetic_energy": "S 87%", "motion": "stretches Cu–S"}, {"frequency_cm-1": 229, "symmetry": "Au (∥ b)", "relative_intensity": 13, "raman_active": false, "kinetic_energy": "S 90%", "motion": "stretches Cu–S"}, {"frequency_cm-1": 230, "symmetry": "Ag", "relative_intensity": null, "raman_active": true, "kinetic_energy": "S 86%", "motion": "stretches Cu–S"}, {"frequency_cm-1": 231, "symmetry": "Bg", "relative_intensity": null, "raman_active": true, "kinetic_energy": "S 90%", "motion": "stretches Cu–S"}, {"frequency_cm-1": 242, "symmetry": "Au (∥ b)", "relative_intensity": 4, "raman_active": false, "kinetic_energy": "S 96%", "motion": "stretches Cu–S"}, {"frequency_cm-1": 245, "symmetry": "Bg", "relative_intensity": null, "raman_active": true, "kinetic_energy": "S 89%"}, {"frequency_cm-1": 254, "symmetry": "Ag", "relative_intensity": null, "raman_active": true, "kinetic_energy": "S 94%"}, {"frequency_cm-1": 262, "symmetry": "Bg", "relative_intensity": null, "raman_active": true, "kinetic_energy": "S 88%", "motion": "stretches Cu–S"}, {"frequency_cm-1": 265, "symmetry": "Bu (⊥ b)", "relative_intensity": 15, "raman_active": false, "kinetic_energy": "S 95%", "motion": "stretches Cu–S"}, {"frequency_cm-1": 266, "symmetry": "Au (∥ b)", "relative_intensity": 2, "raman_active": false, "kinetic_energy": "S 90%", "motion": "stretches Cu–S"}, {"frequency_cm-1": 277, "symmetry": "Bg", "relative_intensity": null, "raman_active": true, "kinetic_energy": "S 95%"}, {"frequency_cm-1": 279, "symmetry": "Bg", "relative_intensity": null, "raman_active": true, "kinetic_energy": "S 99%", "motion": "stretches Cu–S"}, {"frequency_cm-1": 281, "symmetry": "Ag", "relative_intensity": null, "raman_active": true, "kinetic_energy": "S 94%", "motion": "stretches Cu–S"}, {"frequency_cm-1": 287, "symmetry": "Bg", "relative_intensity": null, "raman_active": true, "kinetic_energy": "S 99%"}, {"frequency_cm-1": 294, "symmetry": "Au (∥ b)", "relative_intensity": 3, "raman_active": false, "kinetic_energy": "S 98%"}, {"frequency_cm-1": 302, "symmetry": "Bu (⊥ b)", "relative_intensity": 3, "raman_active": false, "kinetic_energy": "S 96%", "motion": "stretches Cu–S"}]}, "structure": {"cell": {"a": 6.567, "b": 7.232, "c": 6.875, "beta": 98.09}, "sites": [["Ce", "4e", 0.1907, 0.0533, 0.3038], ["Cu", "4e", 0.4241, 0.66, 0.4493], ["S", "4e", 0.0897, 0.7257, 0.4981], ["S", "4e", 0.4151, 0.1171, 0.7229]], "relaxed_in": "r²SCAN", "starting_structure": "a measured one from the Crystallography Open Database"}, "ground_state": {"method": "r²SCAN", "program": "dft", "energy_above_hull_meV_per_atom": 8, "magnetic_order": "ferromagnetic", "kind_of_order_is_decided_in_this_method": false}, "notes_on_the_results": {"notes": ["HSE06 gave no electronic permittivity. The response to a field didn't converge with the k-points of our usual mesh, and no finer one was run. So PBEsol stood in for HSE06, with a U of 4 eV on Ce. In our tests PBEsol+U's value was 8 to 34% above HSE06's in seven magnets, and 81% in one with a narrow gap, so it doesn't compare well with another crystal's in HSE06.", "The Born charges, as means over directions and each element's atoms, are 4.53 for Ce, 0.72 for Cu and −2.63 for S. A line's dipole needn't follow from the mean Born charges, since their principal values run from 0.49 to 1.09 for Cu and from −3.29 to −1.73 for S.", "The remaining notes are on the crystal's structure and ground state.", "The crystal lies 8 meV per atom above another structure of this formula, one from Alexandria in space group Pnma.", "The magnetic order is undecided, since the lowest states are too close to rank with confidence.", "The gap depends on the order: in r²SCAN and on the same k-points, another state, with opposed spins and no net moment, has a gap that is 0.11 eV wider."]}, "run_times": {"this_property": ["r²SCAN finite-difference Γ-point phonons with their ground state, with its SCF unconverged (16 atoms, 126 k-points, spin-polarised): 2.1 min on 16 vCPUs (AMD EPYC).", "r²SCAN finite-difference Γ-point phonons with their ground state (16 atoms, 126 k-points, spin-polarised): 65 min on 16 vCPUs (AMD EPYC).", "r²SCAN single point with Berry-phase polarisation, with its SCF unconverged, 3 runs (16 atoms, 180 k-points, spin-polarised): 2.6 to 21 min each on 16 vCPUs, summing to 32 min.", "r²SCAN single point with Berry-phase polarisation, 25 runs (16 atoms, 180 k-points, spin-polarised): 12 to 63 min each on 16 vCPUs, summing to 16 h.", "HSE06 single point (16 atoms, 36 k-points, spin-polarised): 28 min on 16 vCPUs (AMD EPYC).", "HSE06 DFPT permittivity and Born charges with their ground state, with its SCF unconverged (16 atoms, 36 k-points, spin-polarised): 2.4 min on 32 vCPUs (Intel Xeon).", "HSE06 DFPT permittivity and Born charges with their ground state (16 atoms, 36 k-points, spin-polarised): 2.9 h on 32 vCPUs (AMD EPYC).", "PBEsol+U single point, 4 runs (16 atoms, spin-polarised): from 29 s (3×3×3 k-mesh, light settings) to 11 min (36 k-points) on 4 vCPUs, summing to 15 min.", "PBEsol+U single point (16 atoms, 126 k-points, spin-polarised): 46 s on 16 vCPUs (AMD EPYC).", "PBEsol+U search for the lowest filling of the orbitals, 2 runs (16 atoms, 8 k-points, spin-polarised, light settings): 18 s to 4.1 min each on 4 vCPUs.", "PBEsol+U single point with band energies, 2 runs (16 atoms, 126 k-points, spin-polarised): 59 s (bands at 88 k-points) and 75 s (bands at 5 k-points) on 16 vCPUs.", "PBEsol+U DFPT permittivity and Born charges with their ground state (16 atoms, 72 k-points, 768-point k-mesh for the field's response in a reduced basis, spin-polarised): 13 min on 32 vCPUs (Intel Xeon).", "Together these used 387 vCPU-hours."]}}